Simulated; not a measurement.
{"formula": "Cu2SiTe4", "space_group": "P-42m", "property": "electric field gradients and quadrupole couplings", "method": {"name": "r²SCAN+rVV10", "program": "dft", "known_error": "In our tests on 74 crystals, 83 quadrupole couplings of various elements lay typically 10% from the measured ones, and within 25% four times in five, though small ones can be far off."}, "notes": ["The gradients are for atoms at rest. Vzz is the tensor's principal value of largest size. A coupling is the size of eQVzz/h, for the isotope's tabulated quadrupole moment Q (Stone, IAEA, INDC(NDS)-0833, 2021).", "Spin–orbit coupling is left out, which can move the gradients at and beside Te. In our tests it moved some heavy elements' by next to nothing, and Bi's in Bi₂Se₃ by over half."], "caution": "Some of these results are doubtful; see the notes after them.", "values": {"sites": {"Cu": {"Vzz_1e21_V_per_m2": 0.91, "asymmetry": 0.51, "Vzz_axis": "at right angles to c", "isotope": "63Cu", "quadrupole_coupling_size_MHz": 4.83, "highest_NQR_line_MHz": 2.52}, "Si": {"Vzz_1e21_V_per_m2": -0.11, "asymmetry": 0.0}, "Te": {"Vzz_1e21_V_per_m2": 33.4, "asymmetry": 0.08}}}, "structure": {"cell": {"a": 5.918, "c": 5.407}, "sites": [["Cu", "2e", 0.5, 0, 0], ["Si", "1b", 0.5, 0.5, 0.5], ["Te", "4n", 0.2402, 0.2402, 0.2604]], "relaxed_in": "r²SCAN+rVV10", "starting_structure": "a calculated one from the Alexandria database"}, "ground_state": {"method": "r²SCAN+rVV10", "program": "dft", "energy_above_hull_meV_per_atom": 62, "magnetic_order": "none"}, "notes_on_the_results": {"notes": ["At Cu, a coarser mesh of k-points changes the gradient by 8%.", "By Löwdin's projections, Cu's d orbitals hold 9.73 electrons, and dxy + dx²−y² − (dxz + dyz)/2 − dz² is +0.01, with z along the axis of Vzz. These counts move charge from anions to cations, so they compare only between sites with like neighbours, and to about 0.03 electron. A positive imbalance makes Vzz more positive, but uneven p orbitals, which aren't counted, often outweigh it.", "At Si and Te, a coarser mesh of k-points may change the gradient by up to a quarter, or by 0.04 × 10²¹ V/m² where it is small."]}, "run_times": {"this_property": ["r²SCAN+rVV10 single point with electric field gradients, 2 runs (7 atoms): 25 s (972 k-points) and 33 s (2,000 k-points) on 16 vCPUs (Intel Xeon).", "r²SCAN+rVV10 single point (7 atoms, 432 k-points): 18 s on 4 vCPUs (AMD EPYC).", "Together these used 17 vCPU-minutes."]}}